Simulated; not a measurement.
{"material": "Ir(111) on Ni₂Si(210) (Co₂Si structure)", "family": "metal films on ceramics with which they would react", "design": {"metal": "Ir(111)", "substrate": "Ni2Si(210)"}, "interface": "Ir(111) on Ni₂Si(210) (Co₂Si structure)", "metal_structure": "fcc", "model": "A clean film on a clean face, at 0 K. It is strained to a common cell with at least six of its atoms to a layer, and never to a smaller one or a multiple of that, even where the two lattices match, so it usually meets the face at many different sites. The work of adhesion is the work to part them, or twice the metal's surface energy if that is less. The contact angle follows from it by the Young–Dupré equation.", "method": "r²SCAN+rVV10 with PAW at 450 eV, in the DFT code. The learned potential PET-MAD searched for the face's reconstruction and the film's placing, and DFT relaxed the lowest that it found, with the ceramic's lower half held and the film's outer layers rigid. There is no dipole correction. Each material's crystal and surface energy, and an insulator's band edges, were calculated once beforehand, and aren't among this design's timed runs.", "check_against_measurements": {"summary": "This method failed its check. On 45 pairs that would react, changes in the work of adhesion were 1.3 J/m² from those of liquid drops, mostly read at second hand, where 0.45 was allowed and predicting none gives 0.94. Under half of the large changes had the right sign. The drops' works were divided by 0.78, for temperature. A real drop lies on the products of its reaction, while this film lies on the unreacted crystal. The angle was not scored, and the height and any barrier are unchecked.", "properties": {}}, "work_of_adhesion_J_per_m2": 4.25, "work_to_part_J_per_m2": 4.25, "work_to_part_before_sides_relax_J_per_m2": 4.58, "work_to_part_by_PET_MAD_J_per_m2": 3.58, "given_back_as_sides_relax_J_per_m2": {"film": 0.21, "ceramic": 0.11}, "contact_angle_degrees": 62, "metal_surface_energy_J_per_m2": 2.91, "ceramic_surface_energy_mean_of_both_faces_J_per_m2": 2.19, "first_layer_above_highest_ceramic_atom_angstrom": 1.9, "first_layer_to_nearest_ceramic_atom": {"Ir–Si": {"least_angstrom": 2.29, "mean_angstrom": 2.69, "film_atoms": 20, "film_atoms_near_the_least": 13, "near_means_within_angstrom": 0.35}, "Ir–Ni": {"least_angstrom": 2.4, "mean_angstrom": 2.58, "film_atoms": 20, "film_atoms_near_the_least": 19, "near_means_within_angstrom": 0.35}}, "in_the_top_angstrom_of_a_cell_of_the_bare_face": "4 Si and 8 Ni", "area_angstrom2": 124.1, "film_principal_strains": [0.0183, -0.0429], "angle_as_laid_between_film_shortest_in_plane_bond_and_face_shortest_repeat_degrees": 19.9, "k_mesh": [4, 2, 1], "crystals": ["Ni₂Si is indexed in Pnma, with a = 4.908 Å, b = 3.693 Å, c = 6.997 Å, as DFT relaxed it. It started from the Crystallography Open Database's entry 2310985, which PET-MAD relaxed first."], "structure_relaxed_by_PET_MAD": {"cell_angstrom": [[0.0, 6.997, 0.0], [-17.737, 0.0, 0.0], [0.0, 0.0, 28.49]], "elements": ["Si", "Si", "Si", "Si", "Ni", "Ni", "Ni", "Ni", "Ni", "Ni", "Ni", "Ni", "Ni", "Ni", "Ni", "Ni", "Ni", "Ni", "Ni", "Ni", "Si", "Si", "Si", "Si", "Si", "Si", "Si", "Si", "Ni", "Ni", "Ni", "Ni", "Ni", "Ni", "Ni", "Ni", "Ni", "Ni", "Ni", "Ni", "Ni", "Ni", "Ni", "Ni", "Si", "Si", "Si", "Si", "Si", "Si", "Si", "Si", "Ni", "Ni", "Ni", "Ni", "Ni", "Ni", "Ni", "Ni", "Ni", "Ni", "Ni", "Ni", "Ni", "Ni", "Ni", "Ni", "Si", "Si", "Si", "Si", "Si", "Si", "Si", "Si", "Ni", "Ni", "Ni", "Ni", "Ni", "Ni", "Ni", "Ni", "Ni", "Ni", "Ni", "Ni", "Ni", "Ni", "Ni", "Ni", "Si", "Si", "Si", "Si", "Si", "Si", "Si", "Si", "Ni", "Ni", "Ni", "Ni", "Ni", "Ni", "Ni", "Ni", "Ni", "Ni", "Ni", "Ni", "Ni", "Ni", "Ni", "Ni", "Si", "Si", "Si", "Si", "Ir", "Ir", "Ir", "Ir", "Ir", "Ir", "Ir", "Ir", "Ir", "Ir", "Ir", "Ir", "Ir", "Ir", "Ir", "Ir", "Ir", "Ir", "Ir", "Ir", "Ir", "Ir", "Ir", "Ir", "Ir", "Ir", "Ir", "Ir", "Ir", "Ir", "Ir", "Ir", "Ir", "Ir", "Ir", "Ir", "Ir", "Ir", "Ir", "Ir", "Ir", "Ir", "Ir", "Ir", "Ir", "Ir", "Ir", "Ir", "Ir", "Ir", "Ir", "Ir", "Ir", "Ir", "Ir", "Ir", "Ir", "Ir", "Ir", "Ir", "Ir", "Ir", "Ir", "Ir", "Ir", "Ir", "Ir", "Ir", "Ir", "Ir", "Ir", "Ir", "Ir", "Ir", "Ir", "Ir", "Ir", "Ir", "Ir", "Ir"], "positions_angstrom": [[-1.596, 4.337, 5.5], [-10.465, 4.337, 5.5], [-6.028, 6.163, 5.505], [-14.896, 6.163, 5.505], [-3.772, 5.594, 5.677], [-12.64, 5.594, 5.677], [-8.207, 4.902, 5.678], [-17.076, 4.902, 5.678], [-5.788, 3.937, 5.796], [-14.657, 3.937, 5.796], [-1.353, 6.564, 5.795], [-10.222, 6.564, 5.795], [-3.391, 3.1, 6.119], [-12.26, 3.1, 6.119], [-7.825, 0.4, 6.119], [-16.694, 0.4, 6.119], [-5.504, 1.392, 6.186], [-14.372, 1.392, 6.186], [-1.068, 2.112, 6.185], [-9.936, 2.112, 6.185], [-3.207, 0.841, 6.126], [-12.076, 0.841, 6.126], [-7.64, 2.659, 6.125], [-16.509, 2.659, 6.125], [-4.586, 4.32, 7.607], [-13.454, 4.32, 7.607], [-0.152, 6.175, 7.606], [-9.021, 6.175, 7.606], [-2.364, 4.958, 7.647], [-11.232, 4.958, 7.647], [-6.799, 5.538, 7.648], [-15.668, 5.538, 7.648], [-0.03, 3.887, 7.784], [-8.898, 3.887, 7.784], [-4.464, 6.609, 7.783], [-13.333, 6.609, 7.783], [-6.468, 3.054, 8.124], [-15.336, 3.054, 8.124], [-2.033, 0.445, 8.124], [-10.902, 0.445, 8.124], [-8.604, 1.446, 8.273], [-17.473, 1.446, 8.273], [-4.169, 2.053, 8.274], [-13.038, 2.053, 8.274], [-6.369, 0.784, 8.234], [-15.237, 0.784, 8.234], [-1.935, 2.716, 8.233], [-10.803, 2.716, 8.233], [-7.666, 4.295, 9.642], [-16.535, 4.295, 9.642], [-3.232, 6.2, 9.642], [-12.101, 6.2, 9.642], [-5.446, 4.945, 9.647], [-14.315, 4.945, 9.647], [-1.012, 5.55, 9.647], [-9.88, 5.55, 9.647], [-3.131, 3.918, 9.795], [-12.0, 3.918, 9.795], [-7.565, 6.577, 9.795], [-16.434, 6.577, 9.795], [-0.697, 3.088, 10.175], [-9.563, 3.086, 10.158], [-5.114, 0.417, 10.155], [-13.996, 0.411, 10.178], [-2.824, 1.474, 10.32], [-11.698, 1.468, 10.275], [-7.232, 2.02, 10.259], [-16.133, 2.035, 10.308], [-0.609, 0.792, 10.288], [-9.484, 0.786, 10.264], [-5.017, 2.713, 10.31], [-13.935, 2.716, 10.261], [-6.282, 6.196, 11.708], [-15.189, 6.205, 11.762], [-1.888, 4.282, 11.78], [-10.755, 4.289, 11.781], [-4.092, 5.457, 11.695], [-12.965, 5.556, 11.758], [-8.555, 4.981, 11.654], [-17.408, 4.967, 11.712], [-6.235, 3.912, 11.825], [-15.098, 3.937, 11.863], [-1.809, 6.571, 11.834], [-10.672, 6.554, 11.803], [-3.79, 3.05, 12.293], [-12.673, 3.128, 12.103], [-8.209, 0.389, 12.151], [-17.092, 0.388, 12.189], [-1.469, 2.047, 12.333], [-10.38, 2.003, 12.273], [-5.96, 1.452, 12.297], [-14.777, 1.478, 12.328], [-3.784, 0.709, 12.29], [-12.575, 0.824, 12.316], [-8.195, 2.711, 12.198], [-17.006, 2.716, 12.334], [-0.632, 6.19, 13.836], [-9.384, 6.175, 13.733], [-5.077, 4.153, 13.906], [-13.927, 4.372, 13.852], [-7.176, 5.442, 13.657], [-16.089, 5.516, 13.836], [-2.755, 5.069, 13.818], [-11.673, 4.756, 13.956], [-0.441, 3.927, 13.922], [-9.292, 3.91, 13.804], [-4.858, 6.43, 13.918], [-13.687, 6.608, 13.997], [-7.026, 3.001, 14.096], [-15.761, 3.043, 14.213], [-2.452, 0.604, 14.089], [-11.338, 0.253, 14.127], [-4.716, 1.891, 14.296], [-13.281, 2.19, 14.207], [-0.041, 1.435, 14.268], [-9.009, 1.418, 14.225], [-2.406, 2.854, 14.382], [-11.003, 2.504, 14.382], [-6.788, 0.642, 14.364], [-15.59, 0.717, 14.302], [-5.352, 7.279, 16.338], [-4.48, 11.83, 16.126], [-3.593, 9.367, 16.42], [-8.057, 7.605, 16.402], [-7.15, 12.152, 16.247], [-6.242, 9.716, 16.418], [-10.689, 7.956, 16.414], [-9.838, 5.505, 15.959], [-8.901, 10.082, 16.276], [-13.392, 8.266, 16.429], [-12.473, 5.874, 16.268], [-11.633, 10.438, 16.376], [-16.081, 8.68, 16.382], [-15.14, 6.202, 16.228], [-14.247, 10.757, 16.26], [-18.73, 9.014, 16.433], [-17.814, 6.572, 16.163], [-16.902, 11.133, 16.301], [-20.493, 6.863, 16.414], [-19.541, 11.477, 16.184], [-5.083, 8.773, 18.619], [-4.194, 6.318, 18.612], [-3.293, 10.891, 18.555], [-7.732, 9.134, 18.578], [-6.853, 6.659, 18.565], [-5.94, 11.241, 18.556], [-10.379, 9.501, 18.565], [-9.518, 7.013, 18.607], [-8.624, 11.584, 18.526], [-13.062, 9.826, 18.577], [-12.165, 7.368, 18.585], [-11.272, 11.939, 18.583], [-15.706, 10.2, 18.585], [-14.854, 7.718, 18.578], [-13.937, 12.273, 18.549], [-18.364, 10.552, 18.554], [-17.49, 8.081, 18.607], [-16.608, 5.636, 18.539], [-20.154, 8.422, 18.596], [-19.26, 5.979, 18.579], [-4.75, 10.292, 20.776], [-3.864, 7.843, 20.776], [-2.977, 5.394, 20.776], [-7.411, 10.642, 20.776], [-6.524, 8.193, 20.776], [-5.637, 5.744, 20.776], [-10.072, 10.992, 20.776], [-9.185, 8.543, 20.776], [-8.298, 6.094, 20.776], [-12.732, 11.341, 20.776], [-11.845, 8.892, 20.776], [-10.958, 6.444, 20.776], [-15.393, 11.691, 20.776], [-14.506, 9.242, 20.776], [-13.619, 6.794, 20.776], [-18.053, 12.041, 20.776], [-17.166, 9.592, 20.776], [-16.279, 7.143, 20.776], [-19.827, 9.942, 20.776], [-18.94, 7.493, 20.776], [-5.342, 7.26, 22.99], [-4.455, 11.808, 22.99], [-3.568, 9.359, 22.99], [-8.002, 7.61, 22.99], [-7.115, 12.158, 22.99], [-6.228, 9.709, 22.99], [-10.663, 7.96, 22.99], [-9.776, 5.511, 22.99], [-8.889, 10.058, 22.99], [-13.323, 8.309, 22.99], [-12.436, 5.86, 22.99], [-11.55, 10.408, 22.99], [-15.984, 8.659, 22.99], [-15.097, 6.21, 22.99], [-14.21, 10.758, 22.99], [-18.644, 9.009, 22.99], [-17.758, 6.56, 22.99], [-16.871, 11.108, 22.99], [-20.418, 6.91, 22.99], [-19.531, 11.458, 22.99]]}, "structure_relaxed_by_DFT": {"cell_angstrom": [[0.0, 6.997, 0.0], [-17.737, 0.0, 0.0], [0.0, 0.0, 28.49]], "elements": ["Si", "Si", "Si", "Si", "Ni", "Ni", "Ni", "Ni", "Ni", "Ni", "Ni", "Ni", "Ni", "Ni", "Ni", "Ni", "Ni", "Ni", "Ni", "Ni", "Si", "Si", "Si", "Si", "Si", "Si", "Si", "Si", "Ni", "Ni", "Ni", "Ni", "Ni", "Ni", "Ni", "Ni", "Ni", "Ni", "Ni", "Ni", "Ni", "Ni", "Ni", "Ni", "Si", "Si", "Si", "Si", "Si", "Si", "Si", "Si", "Ni", "Ni", "Ni", "Ni", "Ni", "Ni", "Ni", "Ni", "Ni", "Ni", "Ni", "Ni", "Ni", "Ni", "Ni", "Ni", "Si", "Si", "Si", "Si", "Si", "Si", "Si", "Si", "Ni", "Ni", "Ni", "Ni", "Ni", "Ni", "Ni", "Ni", "Ni", "Ni", "Ni", "Ni", "Ni", "Ni", "Ni", "Ni", "Si", "Si", "Si", "Si", "Si", "Si", "Si", "Si", "Ni", "Ni", "Ni", "Ni", "Ni", "Ni", "Ni", "Ni", "Ni", "Ni", "Ni", "Ni", "Ni", "Ni", "Ni", "Ni", "Si", "Si", "Si", "Si", "Ir", "Ir", "Ir", "Ir", "Ir", "Ir", "Ir", "Ir", "Ir", "Ir", "Ir", "Ir", "Ir", "Ir", "Ir", "Ir", "Ir", "Ir", "Ir", "Ir", "Ir", "Ir", "Ir", "Ir", "Ir", "Ir", "Ir", "Ir", "Ir", "Ir", "Ir", "Ir", "Ir", "Ir", "Ir", "Ir", "Ir", "Ir", "Ir", "Ir", "Ir", "Ir", "Ir", "Ir", "Ir", "Ir", "Ir", "Ir", "Ir", "Ir", "Ir", "Ir", "Ir", "Ir", "Ir", "Ir", "Ir", "Ir", "Ir", "Ir", "Ir", "Ir", "Ir", "Ir", "Ir", "Ir", "Ir", "Ir", "Ir", "Ir", "Ir", "Ir", "Ir", "Ir", "Ir", "Ir", "Ir", "Ir", "Ir", "Ir"], "positions_angstrom": [[-1.596, 4.337, 5.5], [-10.465, 4.337, 5.5], [-6.028, 6.163, 5.505], [-14.896, 6.163, 5.505], [-3.772, 5.594, 5.677], [-12.64, 5.594, 5.677], [-8.207, 4.902, 5.678], [-17.076, 4.902, 5.678], [-5.788, 3.937, 5.796], [-14.657, 3.937, 5.796], [-1.353, 6.564, 5.795], [-10.222, 6.564, 5.795], [-3.391, 3.1, 6.119], [-12.26, 3.1, 6.119], [-7.825, 0.4, 6.119], [-16.694, 0.4, 6.119], [-5.504, 1.392, 6.186], [-14.372, 1.392, 6.186], [-1.068, 2.112, 6.185], [-9.936, 2.112, 6.185], [-3.207, 0.841, 6.126], [-12.076, 0.841, 6.126], [-7.64, 2.659, 6.125], [-16.509, 2.659, 6.125], [-4.586, 4.32, 7.607], [-13.454, 4.32, 7.607], [-0.152, 6.175, 7.606], [-9.021, 6.175, 7.606], [-2.364, 4.958, 7.647], [-11.232, 4.958, 7.647], [-6.799, 5.538, 7.648], [-15.668, 5.538, 7.648], [-0.03, 3.887, 7.784], [-8.898, 3.887, 7.784], [-4.464, 6.609, 7.783], [-13.333, 6.609, 7.783], [-6.468, 3.054, 8.124], [-15.336, 3.054, 8.124], [-2.033, 0.445, 8.124], [-10.902, 0.445, 8.124], [-8.604, 1.446, 8.273], [-17.473, 1.446, 8.273], [-4.169, 2.053, 8.274], [-13.038, 2.053, 8.274], [-6.369, 0.784, 8.234], [-15.237, 0.784, 8.234], [-1.935, 2.716, 8.233], [-10.803, 2.716, 8.233], [-7.666, 4.295, 9.642], [-16.535, 4.295, 9.642], [-3.232, 6.2, 9.642], [-12.101, 6.2, 9.642], [-5.446, 4.945, 9.647], [-14.315, 4.945, 9.647], [-1.012, 5.55, 9.647], [-9.88, 5.55, 9.647], [-3.131, 3.918, 9.795], [-12.0, 3.918, 9.795], [-7.565, 6.577, 9.795], [-16.434, 6.577, 9.795], [-0.692, 3.092, 10.161], [-9.555, 3.087, 10.15], [-5.108, 0.424, 10.144], [-13.995, 0.416, 10.163], [-2.803, 1.452, 10.307], [-11.686, 1.446, 10.27], [-7.218, 2.047, 10.254], [-16.117, 2.056, 10.3], [-0.58, 0.809, 10.31], [-9.459, 0.799, 10.276], [-4.99, 2.7, 10.332], [-13.901, 2.707, 10.286], [-6.303, 6.182, 11.653], [-15.197, 6.174, 11.712], [-1.904, 4.334, 11.729], [-10.759, 4.308, 11.75], [-4.085, 5.549, 11.69], [-12.955, 5.583, 11.748], [-8.539, 4.94, 11.659], [-17.395, 4.929, 11.708], [-6.209, 3.916, 11.828], [-15.075, 3.921, 11.861], [-1.782, 6.603, 11.839], [-10.659, 6.568, 11.789], [-3.782, 3.125, 12.247], [-12.656, 3.14, 12.106], [-8.213, 0.368, 12.13], [-17.07, 0.372, 12.166], [-1.468, 2.111, 12.322], [-10.36, 2.042, 12.256], [-5.954, 1.417, 12.294], [-14.764, 1.43, 12.312], [-3.724, 0.792, 12.322], [-12.542, 0.847, 12.332], [-8.144, 2.671, 12.238], [-16.978, 2.691, 12.339], [-0.606, 6.178, 13.812], [-9.4, 6.158, 13.715], [-5.061, 4.244, 13.869], [-13.912, 4.373, 13.851], [-7.159, 5.54, 13.65], [-16.06, 5.519, 13.806], [-2.738, 5.092, 13.811], [-11.648, 4.744, 13.939], [-0.423, 3.923, 13.915], [-9.281, 3.913, 13.802], [-4.819, 6.507, 13.913], [-13.67, 6.604, 13.99], [-7.003, 3.1, 14.113], [-15.756, 3.04, 14.189], [-2.39, 0.638, 14.11], [-11.333, 0.228, 14.117], [-4.663, 1.971, 14.245], [-13.272, 2.182, 14.183], [-0.008, 1.43, 14.223], [-8.976, 1.414, 14.196], [-2.397, 2.889, 14.379], [-10.978, 2.486, 14.374], [-6.734, 0.75, 14.376], [-15.56, 0.711, 14.311], [-5.345, 7.276, 16.322], [-4.477, 11.83, 16.1], [-3.593, 9.353, 16.406], [-8.051, 7.59, 16.365], [-7.151, 12.13, 16.245], [-6.234, 9.698, 16.388], [-10.688, 7.955, 16.382], [-9.818, 5.5, 15.949], [-8.91, 10.059, 16.265], [-13.389, 8.262, 16.393], [-12.464, 5.869, 16.273], [-11.632, 10.442, 16.344], [-16.073, 8.681, 16.361], [-15.132, 6.197, 16.249], [-14.247, 10.742, 16.213], [-18.726, 8.998, 16.378], [-17.798, 6.567, 16.115], [-16.896, 11.121, 16.291], [-20.488, 6.854, 16.382], [-19.534, 11.461, 16.215], [-5.082, 8.763, 18.578], [-4.184, 6.312, 18.569], [-3.281, 10.88, 18.524], [-7.727, 9.125, 18.526], [-6.844, 6.653, 18.53], [-5.928, 11.234, 18.504], [-10.376, 9.488, 18.529], [-9.513, 7.007, 18.56], [-8.61, 11.58, 18.47], [-13.054, 9.814, 18.529], [-12.154, 7.367, 18.539], [-11.261, 11.932, 18.543], [-15.693, 10.198, 18.537], [-14.842, 7.717, 18.54], [-13.919, 12.274, 18.507], [-18.352, 10.54, 18.504], [-17.488, 8.072, 18.559], [-16.603, 5.629, 18.5], [-20.146, 8.407, 18.549], [-19.251, 5.976, 18.535], [-4.737, 10.284, 20.737], [-3.85, 7.836, 20.737], [-2.964, 5.387, 20.737], [-7.398, 10.634, 20.737], [-6.511, 8.185, 20.737], [-5.624, 5.737, 20.737], [-10.058, 10.984, 20.737], [-9.172, 8.535, 20.737], [-8.285, 6.086, 20.737], [-12.719, 11.334, 20.737], [-11.832, 8.885, 20.737], [-10.945, 6.436, 20.737], [-15.38, 11.684, 20.737], [-14.493, 9.235, 20.737], [-13.606, 6.786, 20.737], [-18.04, 12.034, 20.737], [-17.153, 9.585, 20.737], [-16.266, 7.136, 20.737], [-19.814, 9.935, 20.737], [-18.927, 7.486, 20.737], [-5.328, 7.252, 22.951], [-4.442, 11.8, 22.951], [-3.555, 9.352, 22.951], [-7.989, 7.602, 22.951], [-7.102, 12.15, 22.951], [-6.215, 9.701, 22.951], [-10.65, 7.952, 22.951], [-9.763, 5.503, 22.951], [-8.876, 10.051, 22.951], [-13.31, 8.302, 22.951], [-12.423, 5.853, 22.951], [-11.536, 10.401, 22.951], [-15.971, 8.652, 22.951], [-15.084, 6.203, 22.951], [-14.197, 10.751, 22.951], [-18.631, 9.002, 22.951], [-17.744, 6.553, 22.951], [-16.858, 11.101, 22.951], [-20.405, 6.903, 22.951], [-19.518, 11.45, 22.951]]}, "notes_on_the_results": {"warnings": ["By PET-MAD's energies of known phases, these two would react, by 0.04 eV an atom. This is their contact before any new phase has grown."]}, "run_times": ["search of a film's placings with PET-MAD (200 atoms): 180 s on 16 vCPUs (AMD EPYC).", "r²SCAN+rVV10 relaxation of a slab (200 atoms): 419 s on 60 vCPUs (Intel Xeon).", "r²SCAN+rVV10 relaxation of a slab, 4 runs (80 to 120 atoms): 99 to 761 s each on 16 vCPUs (AMD EPYC, Intel Xeon)."]}